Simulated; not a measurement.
{"formula": "UHSBr", "space_group": "R3m", "property": "effective masses", "method": {"name": "r²SCAN+rVV10 without spin–orbit coupling or phonons, as the bare bands' conductivity masses, averaged over each edge's carriers at 300 K", "program": "The DFT code and BoltzTraP2 26.3.1"}, "notes": ["A carrier's mass is the harmonic mean over directions.", "The distance to the next band is the least at one k-point, among the states within 0.1 eV of the edge.", "A density-of-states mass is that of one band with both spins which would hold as many carriers.", "Spin–orbit coupling splits a degenerate valence top, and can make the holes' density-of-states mass lighter.", "The moments are held in their order, which a real crystal may have lost at 300 K. Another order, even of nearly the same energy, can halve or double a heavy mass.", "Values are capped at 50 mₑ. A heavier mass is only rough, and the interpolation's noise can make it far too light.", "In reality an actinide's 5f bands are much changed by spin–orbit coupling and by correlation, which are left out, so the figures for any edge that is made of them are only a rough guide.", "Coordinates of k are in the reciprocal axes of the conventional cell.", "The remaining notes are on the crystal's structure and ground state.", "A partly filled 5f shell has several states in r²SCAN, and a calculation can end in one that is up to 0.1 eV per atom above the lowest, with another gap and another ranking of the magnetic orders.", "The ground state's moments on uranium are the spins alone, without the orbital moments that spin–orbit coupling brings. The real moments on uranium, and their order, may be quite different, or they may vanish.", "r²SCAN puts the filled 5f levels of uranium too high and the empty ones too low, so the real gap may be much wider than r²SCAN's.", "The ground state's two gaps alone don't show whether spin–orbit coupling has inverted the bands.", "With spin–orbit coupling a gap in r²SCAN+rVV10 is usually too narrow, unless the bands are inverted, so it needn't be nearer the real one than the gap without.", "r²SCAN+rVV10 can choose the wrong magnetic order, or give one to a crystal that really has none."], "caution": "Some of these results are doubtful; see the notes after them.", "values": {"electron_mass_mₑ": 6.1, "electron_masses_by_direction_mₑ": {"in the ab plane": 4.1, "along c": "over 50"}, "electron_density_of_states_mass_mₑ": 5.2, "effective_density_of_conduction_states_at_300_K_per_cm3": 3e+20, "conduction_bottom_at": "Γ", "distance_to_the_next_conduction_band_of_its_spin_eV": 0.75, "distance_to_the_conduction_bottom_of_the_other_spin_eV": 1.27, "hole_mass_mₑ": 9.6, "hole_masses_by_direction_mₑ": {"in the ab plane": 6.5, "along c": "over 50"}, "hole_density_of_states_mass_mₑ": 11, "effective_density_of_valence_states_at_300_K_per_cm3": 9.1e+20, "valence_top_at": "Γ", "distance_to_the_next_valence_band_of_its_spin_eV": 0.0, "distance_to_the_valence_top_of_the_other_spin_eV": 1.47}, "structure": {"cell": {"a": 3.817, "c": 19.953}, "sites": [["U", "3a", 0, 0, 0], ["H", "3a", 0, 0, 0.3406], ["S", "3a", 0, 0, 0.5876], ["Br", "3a", 0, 0, 0.7671]], "relaxed_in": "r²SCAN+rVV10", "starting_structure": "a calculated one from the Alexandria database"}, "ground_state": {"method": "r²SCAN+rVV10", "program": "dft", "energy_above_hull_meV_per_atom": 95, "magnetic_order": "ferromagnetic"}, "notes_on_the_results": {"notes": ["Spin–orbit coupling, which is left out, takes much of r²SCAN+rVV10's gap, so the real masses may be far from these, and even several times lighter.", "Electrons, whose edge lies at Γ: 4.08 mₑ in the ab plane and 440 along c, with a harmonic mean of 6.10. Their density-of-states mass, that of one band with both spins which would hold as many carriers as all their valleys do, is 5.20 mₑ. At the edge's own wavevector, the next band of its spin lies 0.91 eV higher. Among the states within 0.1 eV of the edge, that vertical distance falls to about 0.75 eV. The other spin's edge lies about 1.27 eV higher.", "Holes, whose edge lies at Γ: 6.50 mₑ in the ab plane and 300 along c, with a harmonic mean of 9.64. Their density-of-states mass, that of one band with both spins which would hold as many carriers as all their valleys do, is 10.9 mₑ. Two bands of one spin meet at the edge, to within 5 meV. The other spin's edge lies about 1.47 eV lower.", "HSE06 puts the conduction bottom near k = (0.33, 0.33, 0), so the electrons' masses may differ from these.", "The gap of these bands, 0.25 eV, is well under HSE06's, 2.28, so their edges may be other states than the real ones, or have other shapes."], "on_the_method": {"known_error": "We have no test on magnets or on bands as narrow as its electrons' and holes', whose masses depend strongly on the functional, and whose real carriers often hop as small polarons."}}, "run_times": {"this_property": ["r²SCAN+rVV10 single point with band energies, 3 runs (4 atoms, 512 k-points, spin-polarised): from 20 s (bands at 1 k-point) to 28 s (bands at 88 k-points) on 4 vCPUs (Intel Xeon), summing to 74 s.", "r²SCAN+rVV10 single point with band energies, 2 runs (4 atoms, 512 k-points, bands at 320 k-points, spin-polarised): 13 to 15 s each on 16 vCPUs (Intel Xeon).", "BoltzTraP2, band interpolation and Boltzmann transport (4 atoms, 3 bands, 180 irreducible k-points): 6 s on 4 vCPUs (AMD EPYC).", "Together these used 13 vCPU-minutes."]}}